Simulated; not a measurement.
{"what": "Modifying a surface, as before an etch: added O, on a monolayer of MoS₂", "coverage": "16 O atoms in the cell, which is 11.5 per nm², or 1 for each (1×1) cell of the unreconstructed face", "series": "The coverage changes, through 1, 4, 8, 12 and 16 in the cell.", "method": "Plane-wave PAW DFT in our DFT code, with a smooth cutoff centred on 570 eV, a Γ-centred 3×3 mesh, a dipole correction, and Gaussian smearing of 0.02 eV, extrapolated to zero. Slabs and gases were relaxed in r²SCAN+rVV10. RPBE, rev-vdW-DF2 and HSE06 are single points on the r²SCAN+rVV10 structures and lattice, and of those only rev-vdW-DF2 has dispersion. The cell keeps the untreated lattice, so a modified layer can be strained. Energies have no zero-point, thermal or spin–orbit terms, and none is a barrier. Each slab's energy had a search for lower electronic states, spin-polarised ones included (a lighter one in HSE06). Each gas is the lowest of a few shapes, in each functional's own lowest spin, which needn't be the measured ground state.", "starting_surface": "Mo₁₆S₃₂, over 139.5 Å². The sheet has the bulk crystal's lattice, and its lowest plane of atoms is held.", "search": "Basin hopping with short anneals, on the learned potentials PET-MAD-XS and PET-MAD-S (1.6), which have no spin, tried 32,330 structures, with the added atoms on the surface, in its bonds and beneath it. From the lowest, 400 more were tried on another learned potential. In at least one round the lowest there didn't count, as part of its layer had come off or stood too high. The surface's own atoms could move, but none was added or lost. A structure didn't count if a molecule had come off, if two like added atoms had bonded, if one lay among the held atoms, or if it stood over 6 Å above the starting top. DFT calculated 20 of them and relaxed 13, with PET-MAD-S choosing the optimiser's steps. DFT ranked them without spin, apart from the few that had a search for lower states, and then tried 8 of the others again with spin. The lowest in this cell needn't be the real surface's form, nor one that it can reach.", "known_errors": "This surface's values haven't been checked against measurements. On elemental metals, r²SCAN+rVV10 overbound 14 measured adatoms by a mean 12% of their bonds (0.41 eV), and RPBE erred by 5%. Against nine measured enthalpies of reactions among main-group gases, the bare electronic energies were off by a mean 2% (0.16 eV) in r²SCAN+rVV10, 8% in RPBE, 5% in rev-vdW-DF2 and 2% in HSE06. Against four of tungsten's fluorides, which also lack spin–orbit coupling, r²SCAN+rVV10 overbound by a mean 7% (0.9 eV). Removal energies haven't been checked against measurements, and aren't etch rates. They can jump by several eV between coverages, with how well the hole heals. Of about 1,600 whose remaining atoms another calculation also reached, a fifth were over 10% lower with the rest in its lowest known form. RPBE's removal energies can be far below the others'. In one test each on Si, TiN and HfO₂, relaxing the slabs in RPBE at its own volume raised them by 1, 5 and 19% (up to 0.65 eV), which closed under a fifth of that difference. A second search, twice as hard and from another seed, ended over 0.05 eV a cell above or below the first in 3 of 78 plain overlayers, and in 33 of 76 rebuilt layers. Those 33 differed by a median 3% of the mean reaction energy (0.04 eV), and four by over 10%. On the same structures and one k-point, VASP differed from our DFT code by a mean 0.7% in both 173 reaction energies (0.01 eV) and 100 removal energies (0.03 eV). Lower structures can still have been missed. A rebuilt layer's shift of levels depends on the structure that its search ended in, which all the methods share. In 76 such layers a second search moved it by a mean 22% (0.24 eV) in r²SCAN+rVV10, and by up to 2 eV, with a change of sign. It moved 78 plain overlayers' shifts by a mean 4%, and seven of those by 0.05 to 0.5 eV.", "doubts": ["Some of these results are doubtful; see the notes after them."], "lowest_structure_in_r²SCAN+rVV10": "Back bonds broken in the cell: 15. Added atoms that lie beneath a neighbour: 5. Atoms other than H, N, O, S and halogens that lie over 1.2 Å from the starting places that they best match: 1 Mo (up to 4.4 Å; 1 lifted by over 1.5 Å, and at most 4.1).", "reaction_energies_eV (negative is downhill)": [{"reaction": "1/2 O₂(g) → O(surface)", "mean_from_the_starting_surface": {"r²SCAN+rVV10": -1.23, "RPBE": -0.92, "rev-vdW-DF2": -1.21, "HSE06": -0.98}, "methods_on_its_sign": "they agree", "mean_from_12_to_16_in_the_cell": {"r²SCAN+rVV10": -1.32, "RPBE": -0.95, "rev-vdW-DF2": -1.3, "HSE06": -1.02}}, {"reaction": "O(g) → O(surface)", "mean_from_the_starting_surface": {"r²SCAN+rVV10": -4.06, "RPBE": -3.81, "rev-vdW-DF2": -4.29, "HSE06": -3.69}, "methods_on_its_sign": "they agree"}, {"reaction": "H₂O(g) → O(surface) + H₂(g)", "mean_from_the_starting_surface": {"r²SCAN+rVV10": 1.26, "RPBE": 1.44, "rev-vdW-DF2": 1.22, "HSE06": 1.64}, "methods_on_its_sign": "they agree"}], "taking_off_an_atom": {"about": "The energy to take one atom of the surface into the gas, alone or with ligands from within 5 Å. PET-MAD-S ranked up to 12 unlike atoms that have enough within that reach, mostly with only their own and the nearest others, and DFT relaxed what the easiest of those left behind. That had no further search, so each value is an upper bound on its reaction's energy in this cell. A lone atom was taken from a modified site. Bonds and moves are net changes, since a like atom can drop into the hole. Only these products were tried.", "from_the_starting_surface": [{"leaves_as": "S(g)", "its_unpaired_electrons_in_r²SCAN+rVV10": 2, "energy_eV": {"r²SCAN+rVV10": 6.11, "RPBE": 5.17, "rev-vdW-DF2": 6.06, "HSE06": 5.93}, "methods_on_the_sign": "they agree", "bonds_cut": {"Mo–S": 3}, "atoms_tried": 1, "largest_move_of_the_rest_Å": 0.07}], "gave_no_value": ["MoO₃", "SO₂"]}, "the_modified_layer": {"about": "All in r²SCAN+rVV10, as means over each group. For the surface's own atoms, two numbers are the values before and after the modification. Bonds are judged by distance. A back bond joins two of the starting surface's atoms, other than H and terminal groups, and counts as broken once it's 25% longer or another atom has gone into it. ICOHP (more negative for a stronger covalent bond, and not a bond energy) and the bond order ICOBI come from our DFT code's own, still provisional projection, and compare only between bonds of the same elements. Bader's charges are left out where their basins are in doubt. Löwdin's depend on the projection, and show only trends.", "added_atoms": [{"atoms": "5 O, bonded to 1 S", "height_over_those_Å": 0.56, "Bader_charge_e": -1.3, "Löwdin_charge_e": -0.65, "O–S": {"length_Å": 1.432, "ICOHP_eV": -14.45, "ICOBI": 1.31}}, {"atoms": "3 O, bonded to 1 Mo and 1 S, with at least one of those over 0.6 Å above it", "height_over_those_Å": -0.38, "Bader_charge_e": -1.34, "Löwdin_charge_e": -0.73, "O–Mo": {"length_Å": 2.035, "range_Å": [1.99, 2.11], "ICOHP_eV": -3.84, "ICOBI": 0.45}, "O–S": {"length_Å": 1.515, "ICOHP_eV": -11.3, "ICOBI": 0.88}}, {"atoms": "2 O, bonded to 2 Mo", "height_over_those_Å": 1.2, "Bader_charge_e": -1.01, "Löwdin_charge_e": -0.64, "O–Mo": {"length_Å": 2.024, "range_Å": [1.99, 2.07], "ICOHP_eV": -4.38, "ICOBI": 0.65}}, {"atoms": "2 O, bonded to 1 Mo", "height_over_those_Å": 0.71, "Bader_charge_e": -0.73, "Löwdin_charge_e": -0.38, "O–Mo": {"length_Å": 1.676, "ICOHP_eV": -11.35, "ICOBI": 1.92}}, {"atoms": "1 O, bonded to 2 Mo and 1 S, with at least one of those over 0.6 Å above it", "height_over_those_Å": 0.34, "Bader_charge_e": -1.2, "Löwdin_charge_e": -0.71, "O–Mo": {"length_Å": 2.161, "ICOHP_eV": -2.97, "ICOBI": 0.41}, "O–S": {"length_Å": 1.669, "ICOHP_eV": -7.64, "ICOBI": 0.61}}, {"atoms": "1 O, bonded to 3 Mo", "height_over_those_Å": 1.1, "Bader_charge_e": -1.06, "Löwdin_charge_e": -0.64, "O–Mo": {"length_Å": 2.087, "ICOHP_eV": -3.68, "ICOBI": 0.55}}, {"atoms": "1 O, bonded to 1 S, with at least one of those over 0.6 Å above it", "height_over_those_Å": -0.62, "Bader_charge_e": -1.36, "Löwdin_charge_e": -0.72, "O–S": {"length_Å": 1.427, "ICOHP_eV": -14.7, "ICOBI": 1.21}}, {"atoms": "1 O, bonded to 2 S", "height_over_those_Å": 0.67, "Bader_charge_e": -1.17, "Löwdin_charge_e": -0.6, "O–S": {"length_Å": 1.657, "ICOHP_eV": -7.7, "ICOBI": 0.7}}], "lowest_and_highest_added_atom_over_the_starting_top_Å": [-0.47, 4.95], "mean_distance_to_the_nearest_like_added_atom_Å": {"O": 2.53}, "the_surface's_atoms": [{"atoms": "9 Mo, bonded to 1 O of the added atoms", "rise_Å": -0.01, "Bader_charge_e": [1.33, 1.51], "change_of_Löwdin_charge_e": 0.19, "size_of_the_Hirshfeld_moment_μB": [0, 0.09], "back_bonds_an_atom": {"before": 6.0, "kept": 5.0, "broken": 1.0}, "kept_back_bonds": {"to": "S", "length_Å": [2.403, 2.404], "ICOHP_eV": [-3.46, -3.55], "ICOBI": [0.652, 0.688]}}, {"atoms": "1 lifted Mo, bonded to 5 O of the added atoms", "rise_Å": 4.07, "Bader_charge_e": [1.33, 2.74], "change_of_Löwdin_charge_e": 1.27, "back_bonds_an_atom": {"before": 6.0, "kept": 0.0, "broken": 6.0}}, {"atoms": "2 lifted S, bonded to 2 O of the added atoms", "rise_Å": 1.94, "Bader_charge_e": [-0.66, 2.16], "change_of_Löwdin_charge_e": 1.58, "size_of_the_Hirshfeld_moment_μB": [0, 0.22], "back_bonds_an_atom": {"before": 3.0, "kept": 0.0, "broken": 3.0}}, {"atoms": "1 S, bonded to 4 O of the added atoms", "rise_Å": 1.45, "Bader_charge_e": [-0.66, 3.96], "change_of_Löwdin_charge_e": 2.62, "back_bonds_an_atom": {"before": 3.0, "kept": 0.0, "broken": 3.0}}, {"atoms": "1 lifted S, bonded to 4 O of the added atoms", "rise_Å": 3.62, "Bader_charge_e": [-0.66, 3.95], "change_of_Löwdin_charge_e": 2.63, "back_bonds_an_atom": {"before": 3.0, "kept": 0.0, "broken": 3.0}}], "broken_back_bonds_in_the_cell": 15, "the_cell's_net_and_summed_absolute_moments_μB": {"after": [2.0, 2.1]}}, "levels_eV": {"about": "The edges are the highest filled and lowest empty levels on the mesh, from the vacuum over the top face.", "edges": {"r²SCAN+rVV10": {"before": {"whole_slab": [-6.16, -4.4]}, "after": "little or no gap, with the Fermi level at -6.96"}, "HSE06": {"before": {"whole_slab": [-6.38, -4.23]}, "after": {"whole_slab": [-7.44, -7.11]}}}, "rise_of_the_vacuum_level_over_the_held_atoms'_potential": {"r²SCAN+rVV10": 1.3, "RPBE": 1.19, "rev-vdW-DF2": 1.17, "HSE06": 1.65}}, "other_structures": {"others_that_r²SCAN+rVV10_relaxed_to_within_0.01_to_0.2_eV_a_cell": 5, "some_with_other_sites_or_bonds (which needn't be the next lowest)": [{"r²SCAN+rVV10_energy_above_this_one_eV_a_cell": 0.0, "added_atoms": "5 O bonded to 1 S; 2 O bonded to 1 Mo; 2 O bonded to 1 Mo and 1 S, with at least one of those over 0.6 Å above it; 2 O bonded to 2 Mo; 1 O bonded to 1 Mo and 1 S; 1 O bonded to 1 S, with at least one of those over 0.6 Å above it; 1 O bonded to 2 Mo and 1 S, with at least one of those over 0.6 Å above it; 1 O bonded to 2 S; 1 O bonded to 3 Mo. Broken bonds of the surface's own: 15."}, {"r²SCAN+rVV10_energy_above_this_one_eV_a_cell": 0.03, "added_atoms": "7 O bonded to 1 S; 3 O bonded to 1 Mo and 1 S, with at least one of those over 0.6 Å above it; 2 O bonded to 1 Mo; 2 O bonded to 2 Mo and 1 S, with at least one of those over 0.6 Å above it; 1 O bonded to 2 Mo; 1 O bonded to 3 Mo. Broken bonds of the surface's own: 15."}]}, "structure": {"about": "Relaxed in r²SCAN+rVV10, in Cartesian Å, and without its 0 deepest atoms.", "cell": [[12.693, 0.0, 0.0], [-6.346, 10.992, 0.0], [0.0, 0.0, 23.0]], "added": ["O 8.77 6.64 10.07", "O -0.87 6.53 9.22", "O 7.63 8.34 8.76", "O 7.38 5.96 8.12", "O -3.21 7.15 7.78", "O 6.56 10.20 7.52", "O -1.83 4.79 7.46", "O 2.56 5.17 7.16", "O -0.56 10.61 7.05", "O 1.21 8.94 6.98", "O 0.41 6.17 6.77", "O -1.13 8.30 6.76", "O -0.03 9.40 4.90", "O 1.84 6.28 4.77", "O -1.86 6.27 4.74", "O 6.35 9.16 4.65"], "others": ["S 8.32 6.84 8.74", "Mo -1.36 6.40 7.64", "S 6.71 8.75 7.44", "S 1.92 6.36 6.67", "S -0.10 9.35 6.57", "S 6.35 3.67 5.14", "S 11.13 0.89 5.13", "S 1.57 0.89 5.12", "S 7.93 0.92 5.12", "S 4.80 6.44 5.12", "S 9.50 3.66 5.11", "S 7.91 6.44 5.10", "S 0.00 3.75 5.09", "S 3.19 9.14 5.08", "S 3.20 3.62 5.08", "S -3.17 9.13 5.08", "S 4.73 0.95 5.07", "Mo 1.56 10.09 3.57", "Mo -3.14 7.24 3.57", "Mo -1.66 4.67 3.57", "Mo 9.53 1.82 3.57", "Mo 0.00 1.84 3.57", "Mo 4.78 4.58 3.56", "Mo 6.35 1.85 3.56", "Mo 7.91 4.58 3.56", "Mo 4.81 10.05 3.56", "Mo -4.80 10.05 3.55", "Mo 6.35 7.39 3.55", "Mo 3.18 7.29 3.55", "Mo 1.66 4.64 3.55", "Mo -1.53 10.10 3.55", "Mo 3.16 1.82 3.53", "S 7.93 6.41 2.01", "S 7.93 0.92 2.01", "S 6.35 3.67 2.01", "S 4.76 6.41 2.01", "S 9.52 3.67 2.01", "S -1.59 6.41 2.01", "S 0.00 9.16 2.01", "S 3.17 9.16 2.01", "S 1.59 6.41 2.01", "S -3.17 9.16 2.01", "S 6.35 9.16 2.01", "S 3.17 3.67 2.01", "S 4.76 0.92 2.01", "S 11.10 0.92 2.01", "S 0.00 3.67 2.01", "S 1.59 0.92 2.00"]}, "notes_on_the_results": {"doubts": ["It has little or no gap in r²SCAN+rVV10, and the mesh was chosen for a slab with one."]}, "run_times": ["r²SCAN+rVV10 relaxation of the starting surface in our DFT code, with other functionals' single points (48 atoms): 445 s on 16 vCPUs (AMD EPYC).", "r²SCAN+rVV10 relaxations of a gas in our DFT code, with other functionals' single points, 5 runs (1 to 3 atoms): 29 to 800 s each on 8 vCPUs (AMD EPYC).", "relaxations with the treatment undone, on the learned potential PET-MAD-S (1.6): 23 s on 16 vCPUs (AMD EPYC).", "r²SCAN+rVV10 relaxations of the surfaces that products leave behind, in our DFT code, with other functionals' single points, 3 runs (47 to 61 atoms): 593 to 7,501 s each on 16 vCPUs (AMD EPYC, AMD EPYC 9755).", "HSE06 single points in our DFT code, from r²SCAN+rVV10's states (47 atoms): 60 s on one H100.", "basin hopping on the learned potentials PET-MAD-XS and PET-MAD-S (1.6), 2 runs (64 atoms): 1,960 to 3,726 s each on 16 vCPUs (AMD EPYC, Intel Xeon).", "random changes to structures, with no calculation, 2 runs: 6 s each on 4 vCPUs (AMD EPYC).", "relaxations with a learned potential, and not DFT, 2 runs (64 atoms): 52 to 57 s each on one shared H100.", "r²SCAN+rVV10 relaxations of a coverage's candidates in our DFT code, with other functionals' single points, 2 runs (64 atoms): 9,539 to 25,481 s each on 16 vCPUs (AMD EPYC, Intel Xeon).", "HSE06 single points in our DFT code, from r²SCAN+rVV10's states (64 atoms): 52 s on one H200."]}